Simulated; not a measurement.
{"formula": "YNi4Zn", "space_group": "Cmmm", "property": "relaxed structure and formation energy", "method": {"name": "r²SCAN", "program": "dft", "known_error": "On alloys and other crystals with few anions or none in our tests, it missed measured formation enthalpies by 0.05 eV per atom and volumes by 1.5% on average. Its competing phases and elements may have used any of our builds. Put on one zero, their energies agreed within 0.13 meV per atom in nine of ten, but about one magnetic run in fifty ended in another state."}, "notes": ["A learned potential took the relaxation's first steps, and DFT finished it. No distortion of lower symmetry was looked for, except any that an order of spins or orbitals brings, so the crystal may be unstable against one.", "The hull is built from a list of measured and predicted phases of these elements, in the same method. Most of those were relaxed by a learned potential and then loosely by DFT, which in a few left the potential's cell as it was.", "In our tests the cohesive energies of 22 transition metals missed by 0.4 eV per atom on average, and a compound carries its elements' errors in proportion.", "The states at the Fermi level are averaged over about 0.1 eV.", "A label such as Ni1 counts that element's sites, in the structure's order.", "The formation energy is relative to hcp Y (ferromagnetic in r²SCAN, unlike the real metal; the moments lower that metal by about 40 meV per Y atom), ferromagnetic fcc Ni and hcp Zn."], "structure": {"cell": {"a": 4.877, "b": 8.489, "c": 3.973}, "sites": [["Y", "2a", 0, 0, 0], ["Ni", "4f", 0.25, 0.25, 0.5], ["Ni", "4i", 0, 0.3245, 0], ["Zn", "2c", 0.5, 0, 0.5]], "relaxed_in": "r²SCAN", "before_relaxation": {"source": "a guess, made by putting other elements into another crystal's structure, and relaxing or resizing it with learned potentials", "space_group": "Cmmm", "cell": {"a": 4.879, "b": 8.476, "c": 3.979}, "sites": [["Y", "2a", 0, 0, 0], ["Ni", "4f", 0.25, 0.25, 0.5], ["Ni", "4i", 0, 0.3253, 0], ["Zn", "2c", 0.5, 0, 0.5]]}}, "values": {"formation_energy_eV_per_atom": -0.354, "energy_above_hull_meV_per_atom": 0, "cohesive_energy_eV_per_atom": 4.39, "band_gap_eV": 0.0, "states_at_fermi_level_per_eV_per_atom": 0.68, "unenhanced_sommerfeld_coefficient_mJ_per_K2_per_mol_of_atoms": 1.59, "density_g_per_cm3": 7.86, "volume_Å3_per_atom": 13.71, "magnetic_order": "none", "dimensions_of_bonding": 3, "is_polar": false, "nearest_neighbours_Å": {"Ni–Ni": 2.42, "Ni–Zn": 2.45, "Y–Ni": 2.75}, "neighbours": {"Y": "14 Ni (2 at 2.75, 4 at 2.86 and 8 at 3.15 Å) and 4 Zn at 3.15 Å", "Ni1": "6 Ni (4 at 2.42 and 2 at 2.44 Å), 2 Zn at 2.45 Å and 4 Y at 3.15 Å [icosahedron]", "Ni2": "7 Ni (4 at 2.42, 2 at 2.75 and 1 at 2.98 Å), 2 Zn at 2.48 Å and 3 Y (1 at 2.75 and 2 at 2.86 Å)", "Zn": "8 Ni (4 at 2.45 and 4 at 2.48 Å) and 4 Y at 3.15 Å [icosahedron]"}, "shortest_distances_of_other_pairs_Å": {"Y–Y": 3.97, "Zn–Zn": 3.97}, "lowest_mixture_of_other_formulas": [{"formula": "Y2Ni7Zn3", "space_group": "P2/m", "share_of_atoms": 0.667, "formation_energy_eV_per_atom": -0.374, "structure_is_by_analogy": true}, {"formula": "YNi5", "space_group": "P6/mmm", "share_of_atoms": 0.333, "formation_energy_eV_per_atom": -0.292, "structure_is_from": "the Materials Project"}], "energy_above_that_mixture_meV_per_atom": -7}, "notes_on_the_results": {"notes": ["Another structure of this formula, one built by analogy with a form of YMgNi₄, in space group F-43m, lies 16 meV per atom above the crystal.", "The relaxed crystal is itself among the listed phases, one built by analogy with a form of TbNi₄Al.", "No lower state came from starting with parallel or opposed spins."]}, "run_times": {"relaxation_and_ground_state": ["The learned potential PET-OMat, first guess at the structure, which DFT may not use (6 atoms): 10 s on 4 vCPUs (AMD EPYC).", "r²SCAN single point, 10 runs: from 7 s (6 atoms, 360 k-points, light settings) to 30 s (12 atoms, 180 k-points, spin-polarised, light settings) on 4 vCPUs (AMD EPYC), summing to 2.8 min.", "r²SCAN single point (12 atoms, 180 k-points, spin-polarised, light settings): 10 s on 16 vCPUs (AMD EPYC).", "r²SCAN relaxation (6 atoms, 504 k-points, 6 steps): 16 s on 4 vCPUs (AMD EPYC).", "r²SCAN single point with band energies (6 atoms, 576 k-points, bands at 419 k-points): 8 s on 16 vCPUs (AMD EPYC).", "Together these used 18 vCPU-minutes."]}}